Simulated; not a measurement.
{"formula": "V12Co", "space_group": "R-3m", "property": "orbital make-up of the electronic states", "method": {"name": "r²SCAN, with Löwdin's projections of the states", "program": "our DFT code", "known_error": "In our tests on 61 crystals, our DFT code and VASP agreed within 0.05 eV on a centre and 1 point on a share nine times in ten, but another choice of orbitals often changes a share by 10 to 60% of itself, and typically moves a centre by 0.1 eV, or by 0.3 for an early metal's d and 0.7 for a metal's p."}, "notes": ["Our DFT code projects the states on free atoms' orbitals, made orthogonal by Löwdin's method, and our own script averages over energy, so counts and shares are approximate.", "A shell's centre is the mean energy of the middle 80% of its filled states, over all its element's atoms, and its marks are the means around their 10% and 90% points. Its count includes its share of the bonds, so a formally empty shell has one too.", "Energies are from the Fermi level, and states are counted down to −12 eV, or −17 for V 3d. A shell may have gaps between its marks, so its centre is a mean and needn't be a level. Weight in a distant band can pull a mark far out, and the centre too.", "Densities of states are of both spins, and are converged to about 5%, except beside narrow peaks and in dips. Those at the Fermi level are averaged over about 0.1 eV, so beside a steep edge they take in its tail.", "The rest of the states lies in shells that aren't named, such as most elements' outer s, or in no orbital, as between the atoms. Most metals' empty p shells aren't projected on, so their neighbours' counts and shares take in part of that weight.", "The remaining notes are on the crystal's structure and ground state.", "r²SCAN puts the magnetic metals Cr, Fe and Co too low in energy beside many of their compounds, so one that has been made can seem unstable, most of all where that element is among its competing phases.", "r²SCAN can give a metal moments that are too large, or that the real one lacks, and can choose the wrong order."], "values": {"filled_shells": {"V 3d": {"electrons_per_atom": 4.0, "centre_eV": -1.54, "lower_mark_eV": -3.2, "upper_mark_eV": -0.4}, "Co 3d": {"electrons_per_atom": 7.8, "centre_eV": -2.48, "lower_mark_eV": -3.6, "upper_mark_eV": -1.1}}, "states_at_the_fermi_level_per_eV_per_atom": 0.81, "mean_states_per_eV_per_atom_in_ranges_from_the_fermi_level": {"−1.5 to 0 eV": 1.56, "−0.3 to 0 eV": 0.87, "0 to 0.3 eV": 0.89, "0 to 1.5 eV": 1.13}, "shares_at_the_fermi_level_percent": {"V 3d": 85, "Co 3d": 7, "the rest": 9}, "states_at_the_fermi_level_per_eV_per_atom_of_its_element": {"V 3d": 0.74, "Co 3d": 0.7}}, "structure": {"cell": {"a": 4.809, "c": 26.233}, "sites": [["V", "6c", 0, 0, 0.1673], ["V", "6c", 0, 0, 0.3505], ["V", "6c", 0, 0, 0.4564], ["V", "18h", 0.165, 0.835, 0.7417], ["Co", "3a", 0, 0, 0]], "relaxed_in": "r²SCAN", "starting_structure": "a calculated one from the Open Quantum Materials Database"}, "ground_state": {"method": "r²SCAN", "program": "our DFT code", "energy_above_hull_meV_per_atom": 101, "magnetic_order": "ferrimagnetic"}, "notes_on_the_results": {"notes": ["Within 1.5 eV of the Fermi level the density of states, per eV and atom and averaged over about 0.1 eV, is highest (2.04) at −1.00 eV. It stays above half of that from −2.12 to −0.33 eV, which reaches beyond those 1.5 eV. Within 1.5 eV of the Fermi level it is lowest (0.80) at +0.05 eV."]}, "run_times": {"this_property": ["Our DFT code, r²SCAN single point with density of states (13 atoms, 9×9×9 k-mesh, 16×16×16 k-mesh for the density of states, spin-polarised): 2.4 min on 16 vCPUs (Intel Xeon)."]}}